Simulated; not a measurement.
{"defect": "a vacancy of O", "passivant": "2 F", "place": "0.7 Å into the amorphous Al₂O₃ from interface 1, amorphous InGaZn₄O₇ under amorphous Al₂O₃", "stack": "amorphous Al₂O₃ on amorphous InGaZn₄O₇", "series": ["the passivants of one O vacancy (at O94, a vacancy of O) in a stack of amorphous Al₂O₃ on amorphous InGaZn₄O₇, by the passivant", "2 F at the O vacancy of amorphous Al₂O₃ in a stack of amorphous Al₂O₃ on amorphous InGaZn₄O₇, by its depth at interface 1, amorphous InGaZn₄O₇ under amorphous Al₂O₃"], "model": "The clean cell has 273 atoms and is 11.0 × 11.0 Å in the plane. It repeats 14 Å of amorphous InGaZn₄O₇ and 11 Å of amorphous Al₂O₃, with no vacuum. The periodic stack has 14 Å of amorphous InGaZn₄O₇ and 11 Å of amorphous Al₂O₃, with two abrupt interfaces and no hydrogen. Both glasses were melted and quenched together, with walls to keep their cations from mixing, on the learned potential NEP89, and then annealed on the learned potential PET-MAD, while a restraint kept the layers from polarising along the normal. This one was chosen from 10 that r²SCAN relaxed, by their energies, gaps, built-in fields and odd coordinations. r²SCAN aged it by keeping whichever of 490 local disturbances lowered it, and relaxed its atoms and its period at a fixed area. The disorder of so small a cell leaves a built-in field of about 0.6 V/nm in the amorphous Al₂O₃, in r²SCAN. It is one model of many possible local structures.", "method": "Plane-wave PAW DFT in our DFT code, with waves that fade out about a cutoff of 510 eV and end at 561, the one k-point (¼, ¼, ¼) and 0.01 eV of Gaussian smearing. The meta-GGA r²SCAN and the screened hybrid HSE06 each relaxed all the atoms, at a fixed lattice. The learned potential PET-MAD, which knows no charge, relaxed 100 starts of the bare defect and 60 with the passivant, and proposed their forms. Rough neutral single points, and then the relaxed states' orbitals, suggested which charges could be stable with the Fermi level between about -0.2 and 4.1 eV on HSE06's scale below. No charge past ±4 was tried, nor past ±2 in a cell that differs from the clean one only by an O atom or an added H. r²SCAN relaxed the likeliest forms, and any that were built by rule, with the charge +2, +1 or 0 when bare and +2, +1 or 0 with the passivant. In each charge that the bare defect or the passivated one held, it also relaxed any new form among the lowest two that another learned potential found from those forms and 32 or more distortions. For the bare and the passivated defect that search had two rounds, whose starts and forms are counted together, repeats included. The second had more and other distortions, and handed up to twice as many forms to r²SCAN. HSE06 relaxed the lowest of them, and further starts. Each charge's lowest state was then solved again with a free spin and a search for lower electronic states. A charge counts only if it stays at the defect, and its periodic images are removed by this study's own solution of Komsa and Pasquarello's model for layered dielectrics. The single points are only of the charges that HSE06 holds. So small a cell can't show a shallow level. A layer's band edges are calculated apart, in the same functional on a k-mesh, and lined up by the potential at its inner atoms. They are the bulk material's, and lack a thin layer's confinement, though a monolayer's are those of the lone sheet. A crystal's have r²SCAN's shift from spin–orbit coupling, which nothing else has, and a glass's lie in the tails of its bands. No energy has vibrations or temperature.", "known_errors": "Against 10 measured activation energies of H₂'s reaction with dangling bonds and of the H's loss, with zero-point terms, HSE06 was 0.35 eV off on average (16% of their size). That missed our marks, but beat predicting no change between like cases. The others' mean misses were: HISS 0.36 eV (17%), r²SCAN 0.39 eV (18%). At the Si and Ge of a channel, its barriers counted from H₂ in the gas were on average 0.33 eV too low (21%), and its energies to free an H atom 0.48 eV too high (18%). Some of the measured barriers count from H₂ dissolved in the oxide, which could move that first error by 0.1 eV (6%) either way. Those are all in Si, SiGe, SiC or SiO₂, and no other material's, passivant's or step's energy was checked. r²SCAN's anharmonic X–H stretches were on average 2.6% from 12 measured ones, some of them on free surfaces. That failed our check, as it did no better between like cases than predicting no change. Against 10 measured levels of dangling bonds at Si and SiC under SiO₂, HSE06 was 0.58 eV off on average (28% of the gap). That failed our check, as it did no better between like cases than predicting no change. On Si its +1/0 levels were on average 0.31 eV too low (28%), and its 0/−1 levels 0.13 eV too high (12%). On SiC those of a C adatom over a second-layer C, which may not be the measured centre, were 2.01 eV too high (62%). Against 46 measured levels of main-group defects in bulk crystals, placed in the middle of such stacks' channels, HSE06 gave a value for 43, and was 0.13 eV off on average (7% of the gap). That missed our marks, but beat predicting no change between like cases. Against 24 measured levels of transition metals placed likewise, HSE06 was 0.18 eV off on average (13% of the gap). That passed our check. Against 9 measured levels in insulators, which are less surely assigned, HSE06 gave a value for 7, and was 0.54 eV off on average (8% of the insulator's calculated gap), mostly too low. That missed our marks, but beat predicting no change between like cases. Against 36 measured valence offsets at insulators, HSE06 was 0.73 eV off on average (36% of their size), mostly too low. That missed our marks, but beat predicting no change between like cases. HSE06's isotropic hyperfine couplings were a median of 22% from 9 measured ones. That missed our marks, but beat predicting no change between like cases. A 4×4 k-mesh moved r²SCAN's formation energies of seven defects by up to 0.03 eV (about 1%) in a stack on Si that is 12 Å wide, and a Si vacancy's by 0.18 eV (about 5%) in one of 11 Å. The search for forms had one round unless the method says two, and it can miss a lower one, above all in a glass. After one round, a harder search put some charge over 0.1 eV lower in r²SCAN in 18 of 70 random defects, by 0.55 eV on average (19% of those formation energies) and up to 1.3. After two, a third round did so in 8 of 50 others, by 0.47 eV on average (23% of those formation energies) and up to 1.0. A state with fewer than two unpaired electrons had our DFT code's light search for lower electronic states, and its standard one lowered none of 180 such states. In 139 defects, VASP's r²SCAN levels on the same structures differed by 0.02 eV on average (0.8% of the first layer's HSE06 gap). In 73 cases drawn at random, a wider search from another seed found a passivated form over 0.1 eV lower in r²SCAN for 21, by up to 3.44 eV (74% of its binding energy). In 69 cases, VASP's r²SCAN binding energy on the same structures differed by 0.03 eV on average (0.5%).", "notes": ["The lone interstitial: In HSE06's charge 0 it brings the new bonds Al148–F274 and Al164–F274. In HSE06's charge −1 it brings the new bonds Zn48–O87, Al148–F274 and Al164–F274. ", "In HSE06 the valence band of amorphous Al₂O₃ reaches into the gap of amorphous InGaZn₄O₇, to 0.11 eV, so a level or a Fermi level under that lies in that band.", "Bare: In HSE06 these atoms have left their sites in the clean stack, by up to 2.1 Å: in charge +2, +1 and 0, Al163. The energies and levels of such a charge include that rearrangement.", "Bare: In charge +2 the atoms ended in different forms in HSE06 and r²SCAN, so part of their difference is one of structure.", "Bare: No vacancy was annealed. An ionic glass can close up around an ionised one, so charge +2 may reach lower forms, which would raise its levels. In two bulk cells of amorphous IGZO, anneals gained 0.5 to 0.9 eV, though much of that may have been the glass's own ageing.", "Bare: The defect may have further levels in its own layer's wider gap, since a charge whose orbital lies in the bands of amorphous InGaZn₄O₇ can't be kept on it here.", "Bare: At a level outside the gap of amorphous InGaZn₄O₇, one of the two charges would in time give its carrier to those bands. It stays at the defect here, since this thin cell's gap is wider or its own atoms hold it.", "With the passivant: Other charges were tried only in r²SCAN, which gave none that HSE06 took up. This cell can't show a shallow level.", "With the passivant: The defect may have further levels in its own layer's wider gap, since a charge whose orbital lies in the bands of amorphous InGaZn₄O₇ can't be kept on it here."], "conventions": "Edges, levels and orbitals count from each functional's own valence edge of amorphous InGaZn₄O₇, where that layer comes nearest to the bare defect, though a lone interstitial inside that layer counts from the edge at its own place. A built-in field makes that edge vary with depth, which moves any energy that changes the charge. A binding energy is what it takes to remove the passivant, and a reaction energy is negative where passivation gives energy off. An energy at an edge or at mid-gap has the Fermi level there in amorphous InGaZn₄O₇, and each defect in its lowest held charge. Atoms keep their numbers in the clean stack, added ones follow those, and z runs across the layers. Each near atom is at its periodic image nearest the defect, so a bond may cross the cell's edge. An IAO charge is an atom's charge in our DFT code's intrinsic atomic orbitals.", "band_edges_eV": {"HSE06": {"amorphous InGaZn₄O₇": {"valence": 0.0, "conduction": 2.47}, "amorphous Al₂O₃": {"valence": 0.11, "conduction": 5.54}}, "HISS": {"amorphous InGaZn₄O₇": {"valence": 0.0, "conduction": 3.4}, "amorphous Al₂O₃": {"valence": 0.02, "conduction": 6.53}}, "TASK": {"amorphous InGaZn₄O₇": {"valence": 0.0, "conduction": 2.25}, "amorphous Al₂O₃": {"valence": -0.03, "conduction": 6.09}}, "r²SCAN": {"amorphous InGaZn₄O₇": {"valence": 0.0, "conduction": 1.32}, "amorphous Al₂O₃": {"valence": 0.06, "conduction": 4.43}}}, "binding_energy_eV": {"against 2 free F atoms": {"with both in charge 0": {"HSE06": 10.4, "HISS": 10.81, "r²SCAN": 10.97}, "at the valence edge": {"HSE06": 3.99, "HISS": 3.12, "r²SCAN": 6.46}, "at mid-gap": {"HSE06": 6.46, "HISS": 6.51, "r²SCAN": 7.78}, "at the conduction edge": {"HSE06": 8.93, "HISS": 9.91, "r²SCAN": 9.1}}, "against 2 separate atoms of interstitial F, as found at one place 3.7 Å into the amorphous Al₂O₃": {"at the valence edge, where HSE06 gives that the charge 0": {"r²SCAN": 1.95}, "at mid-gap, where HSE06 gives that the charge −1": {"r²SCAN": 1.95}, "at the conduction edge, where HSE06 gives that the charge −1": {"r²SCAN": 1.95}}}, "reaction_energy_at_mid-gap_eV": {"exchanging atoms with F₂ molecules": {"HSE06": -4.91, "HISS": -5.22, "r²SCAN": -6.07}}, "effect on the gap of amorphous InGaZn₄O₇": {"bare, it has the charge +2 across the gap, as a fixed charge or an ionised donor; with the passivant, it is neutral across the gap": ["HSE06", "HISS", "r²SCAN"]}, "lowest_held_charges_as_the_Fermi_level_rises_through_that_gap": {"bare": {"HSE06": ["+2"], "HISS": ["+2"], "TASK": ["+2"], "r²SCAN": ["+2"]}, "passivated": {"HSE06": ["0"], "HISS": ["0"], "r²SCAN": ["0"]}}, "charge_transition_levels_eV": {"bare": {"+2/+1, which are never the lowest together in HSE06": {"HSE06": 3.93, "HISS": 4.59, "TASK": 3.06, "r²SCAN": 2.95}, "+2/0": {"HSE06": 3.21, "HISS": 3.84, "TASK": 2.41, "r²SCAN": 2.26}, "+1/0, which are never the lowest together in HSE06": {"HSE06": 2.48, "HISS": 3.1, "TASK": 1.77, "r²SCAN": 1.56}}, "passivated": "No deep level was found."}, "agreement_of_the_functionals": {"spread_of_the_binding_energy_at_mid-gap": "1.32 eV, or 20% of HSE06's binding energy", "all_give_the_reaction_with_the_elements_one_sign": true, "all_give_one_effect_on_the_gap": true}, "bare_at_mid-gap_in_HSE06": [{"charge": "+2", "net_spin_moment_mu_B": 0, "atoms": [{"atom": "Al163", "bonds_angstrom": {"O245": 1.711, "O257": 1.756, "O228": 1.773, "O239": 1.786}, "bond_angles_degrees": [95.0, 106.6, 106.8, 111.0, 118.1, 118.6], "iao_charge": 1.26, "iao_charge_in_the_clean_stack": 1.3}, {"atom": "Al157", "bonds_angstrom": {"O137": 1.691, "O247": 1.723, "O265": 1.776, "O230": 1.806}, "bond_angles_degrees": [101.3, 104.1, 107.0, 108.4, 116.9, 119.8], "iao_charge": 1.3, "iao_charge_in_the_clean_stack": 1.29}, {"atom": "Zn48", "bonds_angstrom": {"O269": 1.85, "O142": 1.884, "O96": 1.935}, "bond_angles_degrees": [96.0, 112.9, 113.9], "iao_charge": 1.51, "iao_charge_in_the_clean_stack": 1.52}, {"atom": "Ga9", "bonds_angstrom": {"O247": 1.802, "O258": 1.813, "O77": 1.851, "O237": 1.881}, "bond_angles_degrees": [94.6, 99.1, 106.4, 114.1, 117.3, 125.7], "iao_charge": 1.08, "iao_charge_in_the_clean_stack": 1.06}, {"atom": "O104", "bonds_angstrom": {"Al186": 1.745, "Zn38": 1.947, "Zn24": 2.279, "Al146": 2.289}, "bond_angles_degrees": [88.3, 90.5, 97.9, 106.1, 108.9, 159.1], "iao_charge": -1.06, "iao_charge_in_the_clean_stack": -1.06}, {"atom": "Zn62", "bonds_angstrom": {"O81": 1.898, "O142": 1.907, "O114": 1.919, "O258": 2.299}, "bond_angles_degrees": [77.4, 81.2, 112.5, 120.3, 122.8, 125.2], "iao_charge": 1.52, "iao_charge_in_the_clean_stack": 1.52}, {"atom": "O239", "bonds_angstrom": {"Al163": 1.786, "Al180": 1.872, "Al166": 1.978, "Zn61": 2.244}, "bond_angles_degrees": [80.6, 94.5, 96.1, 101.4, 131.9, 142.5], "iao_charge": -0.95, "iao_charge_in_the_clean_stack": -1.07}, {"atom": "O101", "bonds_angstrom": {"Al192": 1.818, "Al144": 1.91, "Al146": 1.977}, "bond_angles_degrees": [94.2, 94.3, 159.0], "iao_charge": -0.91, "iao_charge_in_the_clean_stack": -0.89}], "distances_across_the_defect_angstrom": {"Al157–Zn48": 4.32, "Al163–Zn48": 4.62, "Al163–Al157": 6.61}, "new_bonds_angstrom": {"Zn61–O116": 2.16, "Zn62–O258": 2.3, "O70–Al164": 2.08, "O104–Al146": 2.29, "Al157–O230": 1.81, "Al163–O228": 1.77, "Al163–O239": 1.79, "Al166–O211": 2.21}, "broken_bonds_angstrom": {"Ga9–O104": 2.93, "Zn62–O239": 3.61, "O101–Al149": 2.67, "O116–Al163": 3.1, "Al167–O230": 2.91}, "largest_move_of_a_host_atom_angstrom": {"within 5 Å": 2.11, "beyond": 0.72}, "included_correction_for_periodic_images_eV": 0.24}], "passivated_in_HSE06": [{"charge": "0", "net_spin_moment_mu_B": 0, "atoms": [{"atom": "F274", "bonds_angstrom": {"Zn48": 1.971, "Al163": 1.995, "Al157": 2.019}, "bond_angles_degrees": [104.9, 127.2, 127.3], "iao_charge": -0.56}, {"atom": "F275", "bonds_angstrom": {"Al163": 1.834, "Al157": 1.884}, "bond_angles_degrees": [117.8], "iao_charge": -0.5}, {"atom": "Al163", "bonds_angstrom": {"O257": 1.759, "O245": 1.791, "F275": 1.834, "O116": 1.862, "F274": 1.995}, "iao_charge": 1.35, "iao_charge_in_the_clean_stack": 1.3}, {"atom": "Al157", "bonds_angstrom": {"O137": 1.708, "O247": 1.709, "O265": 1.833, "F275": 1.884, "F274": 2.019}, "iao_charge": 1.33, "iao_charge_in_the_clean_stack": 1.29}, {"atom": "Zn48", "bonds_angstrom": {"O142": 1.852, "O269": 1.93, "F274": 1.971, "O96": 2.051}, "bond_angles_degrees": [86.1, 95.8, 96.8, 108.3, 121.8, 138.5], "iao_charge": 1.52, "iao_charge_in_the_clean_stack": 1.52}], "distances_across_the_defect_angstrom": {"Al163–Al157": 3.18, "Al163–Zn48": 3.55, "Al157–Zn48": 3.57}, "new_bonds_angstrom": {"Zn48–F274": 1.97, "Al157–F274": 2.02, "Al157–F275": 1.88, "Al163–F274": 1.99, "Al163–F275": 1.83}, "largest_move_of_a_host_atom_angstrom": {"within 5 Å": 0.46, "beyond": 0.13}, "included_correction_for_periodic_images_eV": 0.0, "near_atoms_angstrom": {"F274": [-0.57, -0.53, -0.38], "F275": [0.82, 0.78, 0.67], "Al163": [1.38, -0.81, -0.07], "Al157": [-1.02, 1.18, 0.6], "O247": [-1.15, 2.24, -0.74], "O257": [1.69, -1.53, 1.51], "O234": [-1.14, -1.65, 1.93], "Zn48": [-1.74, -1.55, -1.6], "O265": [-2.72, 0.54, 0.81], "O245": [1.45, -2.22, -1.17], "O116": [2.81, 0.11, -0.83], "O137": [-0.94, 1.87, 2.16], "Al161": [0.43, -1.25, 2.75], "O96": [-0.38, -1.09, -3.06], "Al148": [-2.76, -0.9, 1.83], "O203": [1.77, 2.86, -0.92], "Al192": [-1.33, -3.15, 0.94], "O269": [-1.29, -3.29, -0.88], "O134": [0.68, 0.18, 3.69], "Al179": [0.08, 3.17, 2.5], "O220": [1.75, 2.64, 2.81], "O142": [-3.26, -1.27, -2.61]}}], "higher_forms_with_the_passivant": {"charge 0": {"HSE06": [{"eV_higher": 0.07, "net_spin_moment_mu_B": 0, "new_bonds_angstrom": {"Zn38–O77": 2.18, "Zn48–F275": 1.9, "Al157–F274": 1.96, "Al157–F275": 1.79, "Al163–F274": 1.72}, "broken_bonds_angstrom": {"Ga3–O77": 2.44, "Ga9–O104": 2.87, "Zn38–O269": 3.14}}], "r²SCAN": [{"eV_higher": 0.14, "net_spin_moment_mu_B": 0, "new_bonds_angstrom": {"Zn38–O77": 2.25, "Zn48–F275": 1.9, "Al157–F274": 1.94, "Al157–F275": 1.79, "Al163–F274": 1.72}, "broken_bonds_angstrom": {"Ga9–O104": 2.84, "Zn38–O269": 3.03}}]}}, "charges_tried_and_not_held_with_the_passivant": {"r²SCAN": {"+2": "a hole lay in the stack's own filled states, wholly or in part", "+1": "a hole lay in the stack's own filled states, wholly or in part"}}, "run_times": ["r²SCAN relaxation in our DFT code, 54 runs (272 to 274 atoms): 41 to 766 s each on 16 vCPUs (AMD EPYC, Intel Xeon).", "search of the defect's forms with the learned potential PET-MAD, 6 runs (272 to 274 atoms): 215 to 952 s each on 16 vCPUs (AMD EPYC, Intel Xeon).", "r²SCAN single point with a search for lower states in our DFT code, 7 runs (272 to 274 atoms): 131 to 237 s each on 16 vCPUs (AMD EPYC).", "r²SCAN rough single points on the proposed forms in our DFT code, 17 runs (272 to 274 atoms): 40 to 207 s each on 16 vCPUs (AMD EPYC, Intel Xeon).", "relaxations with a learned potential, and not DFT, 10 runs (272 to 274 atoms): 9 to 19 s each on one shared H100.", "HSE06 relaxation in our DFT code, 5 runs (272 to 274 atoms): 357 to 560 s each on 16 vCPUs (AMD EPYC).", "HSE06 single point with a search for lower states in our DFT code (273 atoms): 607 s on 32 vCPUs (AMD EPYC).", "HSE06 relaxation in our DFT code, 4 runs (272 to 274 atoms): 15 to 18 s each on one H200.", "HSE06 relaxation in our DFT code, 2 runs (272 to 274 atoms): 409 to 2,142 s each on 32 vCPUs (AMD EPYC).", "HSE06 single point with a search for lower states in our DFT code, 2 runs (272 to 274 atoms): 38 to 47 s each on one H100.", "HSE06 single point with a search for lower states in our DFT code, 4 runs (272 to 274 atoms): 35 to 42 s each on one H200.", "HISS single point with a search for lower states in our DFT code, 3 runs (272 to 274 atoms): 54 to 60 s each on one H200.", "HISS single point with a search for lower states in our DFT code (273 atoms): 625 s on 32 vCPUs (AMD EPYC).", "HISS single point with a search for lower states in our DFT code (272 atoms): 55 s on one H100.", "TASK single point with a search for lower states in our DFT code, 4 runs (272 to 273 atoms): 135 to 275 s each on 16 vCPUs (AMD EPYC, Intel Xeon).", "HSE06 relaxation in our DFT code (274 atoms): 46 s on one H100."]}